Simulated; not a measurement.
{"film": "amorphous In–Ga oxide (In:Ga = 1:1)", "defect": "an oxygen vacancy", "method": "Plane-wave PAW DFT in VASP 6.6.1, with the potentials In_d, Ga_d_GW, Zn, O and H, at 450 eV, in a periodic amorphous cell of about 72 metal atoms, made self-consistent at the one k-point (¼, ¼, ¼). Each run begins with a rough one in PBEsol, which in a charged cell gives a BRMIX warning, as it starts from neutral atoms. Every run is a single point at a structure that r²SCAN relaxed in our DFT code, in a cell that a learned potential had quenched. A defect's structure is a minimum from a search about one site. It needn't be the lowest there, nor its charge the stable one. The cell has one defect for about 100 O, and a uniform background cancels any charge. Its O are matched to the perfect film's by the least movement, which also names any vacant site, and a distance from the defect is from the nearest of that site and its H. The O K edge is the absorption of X-rays by one O's 1s electron, in the dipole approximation, as the mean of three polarisations. The cell is made self-consistent, without spin, with a whole 1s electron or half of one taken from that O and from the cell, in the meta-GGA r²SCAN or LAK. With that density held, the empty levels are found at four special k-points. A line's energy is its level, plus the cost in total energy of the whole hole in the same functional, plus one constant for each method, which puts crystalline ZnO's highest peak at 537.6 eV, the median of seven published spectra, which span 1.1 eV. Lines are Gaussians, 1 eV wide at half height, and there are no vibrations or excitations of a second electron. Everything is for 528 to 548 eV. The edge is where the cross-section first reaches 0.25 Mb, the mean energy is weighted by it, and a peak is a maximum that stands out by 3% of the highest. An initial-state shift is the depth of r²SCAN's 1s level with no hole, less the mean in the perfect cell. For that, the levels of the half of the atoms that lie furthest from the defect are aligned with the perfect cell's. The O is the hydroxyl's, or at a vacancy the one within 4 Å whose level the vacancy changes most, up or down. It's compared with the O at the same site of the perfect film. A film's spectrum would be the mean over all its O. The initial-state shifts aren't corrected for the charged defect's periodic images or background. In, Ga and Zn count as bonded to O within 2.65, 2.35 and 2.5 Å, and to H within 2.45, 2.2 and 2.25, and H to O within 1.3.", "film's_making": "The film is modelled by 8 cubic, periodic and stoichiometric cells of 180 atoms, with no surface and no hydrogen of their own. A learned potential cooled each from a melt, at 10 K/ps from 1,900 to 700 K, at no pressure. r²SCAN relaxed the cells to zero pressure, though a cube keeps a shear stress of about 1 GPa, and aged them: it put a vacancy (neutral, and +2) or a proton at each O, or a hydride beside each metal atom, relaxed, undid that and relaxed again, and kept any form that was over 0.04 eV lower with no O–O or metal–metal bond. A wider search can still find lower ones. A sputtered or ALD film isn't made so, and its structure may differ.", "known_errors": "At three sites in r²SCAN with a whole hole, a 3×3×3 mesh in place of the four k-points changed the cross-section by 1% on average, and moved the edge and peaks by at most 0.1 eV, though a faint peak can come or go. No larger cell was tried, and no second code has repeated a spectrum.", "lab_check": "Six measured peaks of crystalline β-Ga₂O₃, In₂O₃ and Mg(OH)₂ were compared with our nearest ones. On the scale that we had fixed beforehand, from the highest peaks of ZnO and MgO, r²SCAN's with a whole hole were 1.0 eV off on average, or 30% of the peaks' spacing, which misses our bar of 15%. That matched different peaks of MgO, so after seeing the spectra we set the scale here on ZnO alone. On it the miss is 0.5 eV (15%) with a whole hole in either functional, which is no fresh test. Half a hole does as well on the oxides, but gives no separate first peak in the hydroxide. The heights weren't checked, and we found no measured spectrum of a film like these or of a defect.", "series": "O K edges: oxygen vacancies in amorphous In–Ga oxide (In:Ga = 1:1)", "cell": {"name": "cell 8, site 73", "atoms_with_no_defect": "In36 Ga36 O108", "side_Å": 13.16, "film's_density_g/cm³": 6.02}, "charge": "+2", "metals_about_the_vacant_site_in_the_perfect_film": "In2Ga", "atoms_within_4_Å_of_the_defect_or_described_below,_by_their_numbers_in_this_cell,_xyz_in_Å": "the vacant site: 0.00 0.00 0.00; In 16: 1.28 -1.15 -1.53; In 12: -2.24 -0.43 -0.68; O 106: 1.24 -2.28 0.21; O 161: -0.87 -1.23 -2.14; O 162: -2.60 0.53 1.10; O 89: -1.82 -2.47 0.19; O 96: -2.00 1.58 -1.88; O 166: 2.39 -0.22 2.11; O 176: -0.22 3.19 0.82; O 95: 2.95 0.05 -1.49; O 121: 2.35 2.31 0.34; Ga 62: 0.91 0.15 3.20; O 170: -0.81 0.77 3.20; In 5: -0.31 -2.96 1.63; O 99: 0.31 -1.66 3.09; In 2: -1.64 2.36 2.17; In 35: -1.39 3.36 -0.89; Ga 64: 2.84 1.52 1.92; Ga 46: 3.22 1.79 -1.20; In 8: 3.17 -1.98 1.11", "about_this_form": ["A wider search in r²SCAN has since found a lower form at this site and charge."], "O": "atom 161", "is": "the most changed O within 4 Å", "neighbours_(and_how_many_O_each_metal_has)": "Ga at 2.01 Å (5 O), In at 2.16 Å (5 O), In at 2.24 Å (4 O), In at 2.34 Å (6 O)", "from_the_defect_Å": 2.62, "in_the_perfect_film": "Ga at 1.89 Å (5 O), In at 2.16 Å (6 O), In at 2.20 Å (6 O), In at 2.37 Å (5 O)", "moved_from_there_Å": 0.19, "initial-state_shift_in_r²SCAN_eV": 1.22, "of_which_the_change_from_the_perfect_film_eV": 0.66, "absorption_in_the_perfect_film": {"cross-section_in_Mb_at_every_0.5_eV_from_528_eV": {"r²SCAN, whole hole": "0.00 0.00 0.00 0.00 0.00 0.00 0.01 0.04 0.14 0.40 0.85 1.23 1.30 1.19 0.93 0.66 0.58 0.57 0.59 0.59 0.56 0.61 0.64 0.73 0.79 0.71 0.55 0.46 0.41 0.36 0.36 0.37 0.35 0.35 0.33 0.28 0.26 0.29 0.32 0.31 0.31", "r²SCAN, half a hole": "0.00 0.00 0.00 0.00 0.00 0.01 0.03 0.09 0.21 0.43 0.79 1.10 1.14 1.11 1.12 1.01 0.85 0.73 0.70 0.68 0.68 0.67 0.73 0.90 1.00 0.89 0.74 0.62 0.51 0.48 0.49 0.46 0.44 0.42 0.36 0.31 0.33 0.36 0.34 0.33 0.36", "LAK, whole hole": "0.00 0.00 0.00 0.00 0.00 0.00 0.01 0.04 0.16 0.45 0.87 1.19 1.24 1.16 0.92 0.64 0.55 0.53 0.56 0.55 0.53 0.59 0.62 0.69 0.74 0.67 0.54 0.46 0.41 0.36 0.35 0.36 0.35 0.34 0.31 0.28 0.26 0.29 0.32 0.30 0.31"}, "peaks_in_eV_(and_Mb)": {"r²SCAN, whole hole": "533.8 (1.31), 540.0 (0.79)", "r²SCAN, half a hole": "533.8 (1.15), 540.0 (1.00)", "LAK, whole hole": "533.8 (1.24), 539.9 (0.75)"}, "edge_eV": {"r²SCAN, whole hole": 532.27, "r²SCAN, half a hole": 532.13, "LAK, whole hole": 532.21}, "mean_energy_eV": {"r²SCAN, whole hole": 538.36, "r²SCAN, half a hole": 538.6, "LAK, whole hole": 538.36}}, "absorption_with_the_defect": {"cross-section_in_Mb_at_every_0.5_eV_from_528_eV": {"r²SCAN, whole hole": "0.00 0.00 0.00 0.00 0.00 0.03 0.13 0.18 0.38 0.94 1.28 1.13 0.97 0.95 0.80 0.58 0.47 0.47 0.53 0.56 0.55 0.57 0.62 0.62 0.60 0.57 0.55 0.48 0.43 0.37 0.33 0.33 0.34 0.33 0.35 0.34 0.31 0.32 0.36 0.37 0.34", "r²SCAN, half a hole": "0.00 0.00 0.00 0.00 0.01 0.06 0.16 0.25 0.51 0.95 1.24 1.17 0.97 1.03 1.09 0.86 0.65 0.62 0.66 0.67 0.66 0.69 0.72 0.74 0.74 0.75 0.68 0.61 0.52 0.43 0.42 0.43 0.39 0.40 0.40 0.36 0.36 0.41 0.41 0.37 0.37", "LAK, whole hole": "0.00 0.00 0.00 0.00 0.01 0.08 0.17 0.18 0.44 0.99 1.20 1.00 0.90 0.91 0.79 0.58 0.46 0.45 0.51 0.54 0.52 0.54 0.61 0.61 0.56 0.53 0.53 0.47 0.41 0.38 0.34 0.34 0.34 0.33 0.33 0.33 0.31 0.33 0.37 0.37 0.33"}, "peaks_in_eV_(and_Mb)": {"r²SCAN, whole hole": "533.0 (1.29), 539.2 (0.63)", "r²SCAN, half a hole": "533.1 (1.26), 534.8 (1.10), 540.3 (0.75), 546.7 (0.42)", "LAK, whole hole": "532.9 (1.21), 539.2 (0.62), 547.2 (0.38)"}, "edge_eV": {"r²SCAN, whole hole": 531.78, "r²SCAN, half a hole": 531.48, "LAK, whole hole": 531.73}, "mean_energy_eV": {"r²SCAN, whole hole": 538.16, "r²SCAN, half a hole": 538.24, "LAK, whole hole": 538.14}}, "change_from_the_perfect_film_eV": {"edge": {"r²SCAN, whole hole": -0.48, "r²SCAN, half a hole": -0.64, "LAK, whole hole": -0.47}, "mean energy": {"r²SCAN, whole hole": -0.21, "r²SCAN, half a hole": -0.36, "LAK, whole hole": -0.22}}, "run_times": ["r²SCAN ground state, with core levels and field gradients, in VASP, 2 runs (179 to 180 atoms): 695 to 702 s each on 16 vCPUs (AMD EPYC, Intel Xeon).", "r²SCAN single point with a core hole, and its absorption at that density, in VASP, 2 runs (179 to 180 atoms): 2,823 to 3,099 s each on 16 vCPUs (AMD EPYC, Intel Xeon).", "r²SCAN single point with half a core hole, and its absorption at that density, in VASP, 2 runs (179 to 180 atoms): 3,201 to 3,387 s each on 16 vCPUs (AMD EPYC, Intel Xeon).", "LAK single point with a core hole, and its absorption at that density, in VASP, 2 runs (179 to 180 atoms): 2,102 to 2,541 s each on 16 vCPUs (Intel Xeon).", "LAK ground state, with core levels and field gradients, in VASP, 2 runs (179 to 180 atoms): 695 to 993 s each on 16 vCPUs (AMD EPYC, Intel Xeon)."]}